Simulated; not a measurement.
{"formula": "BaMg(CO3)2", "space_group": "R-3c", "property": "Seebeck coefficient against doping and temperature", "of": {"carriers": "electrons"}, "method": {"name": "Boltzmann equation at a constant relaxation time, on HSE06's bands with spin–orbit coupling, as our own script fitted them to its levels and r²SCAN's", "program": "The DFT code and BoltzTraP2 26.3.1", "known_error": "In our only tests with gaps over 1 eV in r²SCAN, on three oxides and TiCoSb, whose gaps reach 2.2 eV, it fell short of all 14 measured coefficients, typically by a third. Our checks add no k-points between the lines that a note describes, so a value can occasionally be off by several times what they show, above all where many bands cross near an edge, as in a supercell."}, "notes": ["Each mass is that of one parabolic band with as many electrons and the same conductivity or Seebeck coefficient.", "The values without an axis are for grains of all orientations side by side.", "While one sign of carrier conducts, the coefficient depends on how the relaxation time changes with energy, and not on its length. The second set of values has scattering in proportion to the density of states, which in doped crystals missed measurements by more, nearly always falling short, and sometimes had the wrong sign.", "Doping only moves the Fermi level in the static crystal's bands, which is crude at 10²¹ per cm³. Phonon drag and polarons are left out, and whether the crystal can be so doped or so heated isn't calculated.", "The remaining notes are on the crystal's structure and ground state.", "The gap in r²SCAN is typically 20 to 30% too narrow, by our tests."], "values": {"net_doping_per_cm3": [1e+18, 1e+19, 1e+20, 1e+21], "seebeck_coefficient_microvolt_per_K": {"300 K": [-497, -302, -136, -44], "600 K": [-609, -412, -226, -83], "900 K": [-673, -475, -282, -118]}, "seebeck_coefficient_with_scattering_by_density_of_states_microvolt_per_K": {"300 K": [-442, -247, -79, -23], "600 K": [-534, -337, -154, -44], "900 K": [-595, -398, -208, -66]}, "seebeck_coefficient_by_axis_microvolt_per_K": {"a": {"300 K": [-499, -304, -139, -47], "600 K": [-615, -418, -232, -90], "900 K": [-681, -484, -291, -126]}, "c": {"300 K": [-495, -300, -131, -39], "600 K": [-600, -403, -217, -73], "900 K": [-660, -462, -269, -104]}}, "conductivity_over_relaxation_time_1e18_per_ohm_m_s": {"300 K": [0.029, 0.29, 2.9, 27], "600 K": [0.029, 0.29, 2.8, 26], "900 K": [0.027, 0.27, 2.7, 25]}, "conductivity_over_relaxation_time_by_axis_1e18_per_ohm_m_s": {"a": {"300 K": [0.025, 0.25, 2.5, 25], "600 K": [0.025, 0.25, 2.5, 24], "900 K": [0.025, 0.25, 2.5, 24]}, "c": {"300 K": [0.039, 0.39, 3.8, 31], "600 K": [0.036, 0.36, 3.5, 29], "900 K": [0.033, 0.33, 3.2, 27]}}, "fermi_level_above_the_conduction_band_bottom_eV": {"300 K": [-0.08, -0.02, 0.07, 0.27], "600 K": [-0.23, -0.11, 0.03, 0.26], "900 K": [-0.4, -0.22, -0.03, 0.25]}, "conductivity_mass_in_electron_masses": {"300 K": [0.96, 0.96, 0.97, 1.1], "600 K": [0.98, 0.99, 1.0, 1.1], "900 K": [1.0, 1.0, 1.0, 1.1]}, "seebeck_mass_in_electron_masses": {"300 K": [1.0, 1.0, 1.1, 1.5], "600 K": [1.2, 1.2, 1.3, 1.5], "900 K": [1.3, 1.3, 1.4, 1.5]}, "highest_power_factor_over_relaxation_time_1e10_W_per_m_K2_s": {"300 K": 6.5, "600 K": 20, "900 K": 35}, "doping_at_that_power_factor_per_cm3": {"300 K": 4e+20, "600 K": 5e+20, "900 K": 7e+20}, "seebeck_coefficient_at_that_power_factor_microvolt_per_K": {"300 K": -80, "600 K": -122, "900 K": -137}, "with_a_coefficient_of_at_least_100_microvolt_per_K": {"highest_power_factor_over_relaxation_time_1e10_W_per_m_K2_s": {"300 K": 6.2}, "doping_at_that_power_factor_per_cm3": {"300 K": 2e+20}, "seebeck_coefficient_at_that_power_factor_microvolt_per_K": {"300 K": -100}}, "gap_of_these_bands_eV": 6.28}, "structure": {"cell": {"a": 5.025, "c": 33.491}, "sites": [["Ba", "6a", 0, 0, 0.25], ["Mg", "6b", 0, 0, 0], ["C", "12c", 0, 0, 0.1306], ["O", "36f", 0.0418, 0.482, 0.2962]], "relaxed_in": "r²SCAN", "starting_structure": "a calculated one from the Materials Project"}, "ground_state": {"method": "r²SCAN", "program": "dft", "energy_above_hull_meV_per_atom": 1, "magnetic_order": "none"}, "notes_on_the_results": {"notes": ["The bands are r²SCAN's, corrected by a fit to HSE06's own levels at 34 k-points. Near the edges the fit misses a point that is left out of it by about 2 meV, on average.", "The bands have a gap of 6.28 eV, against a gap of 4.99 eV in r²SCAN with spin–orbit coupling.", "Within 0.3 eV of their bottom, the conduction bands have minima at Γ (one valley) and at Γ (one valley, 0.10 eV higher).", "The sums count the calculated bands' states within 1.2 eV of the band edges, with BoltzTraP2's limit on the Fermi function's argument (fd._FD_XMAX) set to 60. For the second set, our script finds the mean squared velocity at each energy in bins of 0.005 meV, on up to eight randomly shifted k-meshes.", "BoltzTraP2 interpolated the bands from 271 k-points that symmetry leaves distinct, and misses further points near the edges by about 1 meV. The crystal's lattice planes lie up to 11.2 Å apart, so each k-point near a band edge was put on a line of 16 across the zone, at right angles to those planes. As a check, the sums were repeated with lines of half as many, and with a Fourier series that is smoother from one line to the next, each time with other random shifts. That changes the given tables of Seebeck coefficients and conductivities by 3% or less, with a coefficient's size taken as at least 86 μV/K and at most 500.", "The highest power factor is sought among the dopings of 10¹⁷ to 10²¹ per cm³ that give the coefficient the carriers' own sign, and leave the Fermi level within 0.5 eV of the gap. At 300 K its coefficient is under 100 μV/K in size, so the carriers' own conduction of heat would leave a poor thermoelectric."]}, "run_times": {"this_property": ["r²SCAN+SOC single point with band energies, 3 runs (20 atoms, 49 k-points): from 18 s (bands at 28 k-points) to 22 s (bands at 43 k-points) on 16 vCPUs, summing to 61 s.", "Gaussian-process model of a hybrid's correction to the bands, 3 runs: 1 s each on 4 vCPUs (AMD EPYC), summing to 3 s.", "HSE06+SOC single point with band energies, 2 runs (20 atoms, 16 k-points, light settings): 1.7 min (bands at 12 k-points) and 1.9 min (bands at 18 k-points) on 16 vCPUs (AMD EPYC).", "r²SCAN+SOC single point with band energies, 2 runs (20 atoms, 49 k-points, bands at 115 k-points): 80 s to 2.2 min each on 16 vCPUs (Intel Xeon).", "BoltzTraP2, band interpolation and Boltzmann transport, 3 runs (20 atoms, 11 bands): from 18 s to 23 s (both of those: 271 irreducible k-points) on 4 vCPUs (AMD EPYC), summing to 62 s.", "BoltzTraP2, band interpolation and search for valleys (20 atoms, 11 bands, 47 irreducible k-points): 3 s on 4 vCPUs (AMD EPYC).", "Together these used 2.2 vCPU-hours."]}}